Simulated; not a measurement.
{"formula": "BaIrF6", "space_group": "R-3", "property": "Bader charges", "method": {"name": "r²SCAN, with Bader's analysis of the density", "program": "our DFT code", "known_error": "In our tests on over 100 crystals, our DFT code's and VASP's mean charges of an element differed by 0.01 e in the median, and by about 0.3 e at most, in perchlorates, where our DFT code's match a calculation with all the electrons."}, "notes": ["A Bader charge is not an oxidation state: in a salt it's usually smaller, and in an alloy it also counts how the atoms share the space.", "Our own script averages the atoms' charges, and gives any maximum of the density on a bond between two like atoms of a non-metal or metalloid to those atoms.", "The values leave out spin–orbit coupling.", "The remaining notes are on the crystal's structure and ground state.", "With spin–orbit coupling a gap in r²SCAN is usually too narrow, so it needn't be nearer the real one than the gap without.", "The magnetic orders were compared without spin–orbit coupling, which is strong on Ir, and can change which is lowest.", "r²SCAN can choose the wrong magnetic order, or give one to a crystal that really has none."], "caution": "The crystal's structure or ground state is in some doubt; see the notes after the results.", "structure": {"cell": {"a": 7.387, "c": 7.267}, "sites": [["Ba", "3a", 0, 0, 0], ["Ir", "3b", 0, 0, 0.5], ["F", "18f", 0.068, 0.2318, 0.6664]], "relaxed_in": "r²SCAN", "starting_structure": "a measured one from the Crystallography Open Database"}, "values": {"mean_charges_e": {"Ba": 1.79, "Ir": 2.16, "F": -0.66}, "mean_basin_volumes_Å3": {"Ba": 23.0, "Ir": 12.1, "F": 13.2}}, "ground_state": {"method": "r²SCAN", "program": "our DFT code", "energy_above_hull_meV_per_atom": 0, "magnetic_order": "ferromagnetic", "kind_of_order_is_decided_in_this_method": false}, "notes_on_the_results": {"notes": ["The remaining notes are on the crystal's structure and ground state.", "Learned potentials relaxed some other structures of this formula and put them higher, and DFT didn't calculate them, so one may still be lower.", "The magnetic order is undecided, since the lowest states are too close to rank with confidence.", "A distortion to a lower symmetry strains the crystal by up to 2.4% and shifts atoms by up to 0.02 Å, which is averaged out in the structure that is given.", "Without a U, the gap in r²SCAN of a compound with moments on an open d shell can be several times too narrow."]}, "run_times": {"this_property": ["Our DFT code, r²SCAN single point with Bader charges (8 atoms, 360 k-points, spin-polarised): 34 s on 16 vCPUs (Intel Xeon)."]}}